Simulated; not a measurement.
{"formula": "Bi3AuO7", "space_group": "C222_1", "property": "plasma frequency and Fermi velocity", "method": {"name": "r²SCAN", "program": "The DFT code and BoltzTraP2 26.3.1", "known_error": "In our tests on 28 metals, its plasma frequencies missed the measured ones by 13% in the median and were mostly too high, most of all in the magnets Fe and FeSn, at 1.7 and 2.6 times the measured."}, "notes": ["BoltzTraP2 interpolated the bands from 298 irreducible k-points. The sums over the Fermi surface are at 300 K, without spin–orbit coupling. The plasma frequency is Drude's, unscreened. All electrons are taken to have one mean free path λ, which isn't calculated. Correlations that make electrons heavier are left out."], "caution": "Some of these results are doubtful; see the notes after them.", "structure": {"cell": {"a": 7.748, "b": 10.777, "c": 7.649}, "sites": [["Bi", "4a", 0.0244, 0, 0], ["Bi", "8c", 0.2355, 0.2622, 0.7549], ["Au", "4a", 0.498, 0, 0], ["O", "4b", 0, 0.1332, 0.25], ["O", "4b", 0, 0.569, 0.25], ["O", "4b", 0, 0.8616, 0.25], ["O", "8c", 0.1856, 0.3726, 0.035], ["O", "8c", 0.202, 0.3795, 0.4679]], "relaxed_in": "r²SCAN", "starting_structure": "a calculated one from the Alexandria database"}, "values": {"plasma_frequency_eV": 0.56, "rms_fermi_velocity_1e5_m_per_s": 1.15, "resistivity_times_mean_free_path_1e-16_ohm_m2": 247, "lowest_plasma_frequency_eV": 0.49, "highest_plasma_frequency_eV": 0.64, "resistivity_times_mean_free_path_along_best_axis_1e-16_ohm_m2": 191, "resistivity_times_mean_free_path_along_worst_axis_1e-16_ohm_m2": 346}, "ground_state": {"method": "r²SCAN", "program": "dft", "energy_above_hull_meV_per_atom": 115, "magnetic_order": "none"}, "notes_on_the_results": {"notes": ["The plasma frequency is 0.64 eV along c, 0.52 along a and 0.49 along b, with a root mean square of 0.56. On their own k-mesh, these sums have 0.13 states per eV and atom at the Fermi level.", "The resistivity times λ is 191 × 10⁻¹⁶ Ω m² along a, 248 along c and 346 along b, with a harmonic mean of 247.", "In this method it has few carriers, whose number rests on a slight overlap of the bands, so these figures are only rough.", "The remaining notes are on the crystal's structure and ground state.", "The ground state's bands, in r²SCAN, touch or overlap only slightly, and that functional can close a real gap.", "Spin–orbit coupling takes the ground state's density of states at the Fermi level from 0.15 to 0.12 per eV per atom."]}, "run_times": {"this_property": ["r²SCAN single point with band energies, 5 runs (22 atoms, 144 k-points): from 20 s (bands at 50 k-points) to 93 s (bands at 320 k-points) on 16 vCPUs (AMD EPYC), summing to 4.5 min.", "BoltzTraP2, band interpolation and Boltzmann transport, 3 runs (22 atoms, 6 bands): from 3 s (124 irreducible k-points) to 4 s (298 irreducible k-points) on 4 vCPUs (AMD EPYC), summing to 11 s.", "Together these used 72 vCPU-minutes."]}}